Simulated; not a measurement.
{"formula": "HfPt6Sb", "space_group": "P4/mmm", "property": "orbital make-up of the electronic states", "method": {"name": "r²SCAN, with Löwdin's projections of the states", "program": "our DFT code", "known_error": "In our tests on 61 crystals, our DFT code and VASP agreed within 0.05 eV on a centre and 1 point on a share nine times in ten, but another choice of orbitals often changes a share by 10 to 60% of itself, and typically moves a centre by 0.1 eV, or by 0.3 for an early metal's d and 0.7 for a metal's p."}, "notes": ["Our DFT code projects the states on free atoms' orbitals, made orthogonal by Löwdin's method, and our own script averages over energy, so counts and shares are approximate.", "A shell's centre is the mean energy of the middle 80% of its filled states, over all its element's atoms, and its marks are the means around their 10% and 90% points. Its count includes its share of the bonds, so a formally empty shell has one too.", "Energies are from the Fermi level, and states are counted down to −12 eV, or −17 for Hf 5d, Sb 5s and Sb 5p. A shell may have gaps between its marks, so its centre is a mean and needn't be a level. Weight in a distant band can pull a mark far out, and the centre too.", "Densities of states are of both spins, and are converged to about 5%, except beside narrow peaks and in dips. Those at the Fermi level are averaged over about 0.1 eV, so beside a steep edge they take in its tail.", "The rest of the states lies in shells that aren't named, such as most elements' outer s, or in no orbital, as between the atoms. Most metals' empty p shells aren't projected on, so their neighbours' counts and shares take in part of that weight.", "These states are calculated without spin–orbit coupling, which would split Hf 5d, Pt 5d and Sb 5p."], "structure": {"cell": {"a": 4.02, "c": 8.117}, "sites": [["Hf", "1a", 0, 0, 0], ["Pt", "1c", 0.5, 0.5, 0], ["Pt", "1d", 0.5, 0.5, 0.5], ["Pt", "4i", 0, 0.5, 0.2421], ["Sb", "1b", 0, 0, 0.5]], "relaxed_in": "r²SCAN", "starting_structure": "a calculated one from the Alexandria database"}, "values": {"filled_shells": {"Hf 5d": {"electrons_per_atom": 2.8, "centre_eV": -4.4, "lower_mark_eV": -6.9, "upper_mark_eV": -1.9}, "Pt 5d": {"electrons_per_atom": 9.0, "centre_eV": -3.89, "lower_mark_eV": -6.3, "upper_mark_eV": -1.5}, "Sb 5s": {"electrons_per_atom": 1.7, "centre_eV": -10.72, "lower_mark_eV": -12.7, "upper_mark_eV": -2.7}, "Sb 5p": {"electrons_per_atom": 3.2, "centre_eV": -5.81, "lower_mark_eV": -8.2, "upper_mark_eV": -1.4}}, "states_at_the_fermi_level_per_eV_per_atom": 0.41, "mean_states_per_eV_per_atom_in_ranges_from_the_fermi_level": {"−1.5 to 0 eV": 0.47, "−0.3 to 0 eV": 0.3, "0 to 0.3 eV": 0.69, "0 to 1.5 eV": 0.51}, "shares_at_the_fermi_level_percent": {"Pt 5d": 57, "Sb 5p": 26, "Hf 5d": 10, "Sb 5s": 1, "the rest": 6}, "states_at_the_fermi_level_per_eV_per_atom_of_its_element": {"Hf 5d": 0.31, "Pt 5d": 0.32, "Sb 5s": 0.031, "Sb 5p": 0.85}}, "ground_state": {"method": "r²SCAN", "program": "our DFT code", "energy_above_hull_meV_per_atom": 74, "magnetic_order": "none"}, "notes_on_the_results": {"notes": ["Within 1.5 eV of the Fermi level the density of states, per eV and atom and averaged over about 0.1 eV, is highest (0.77) at +0.30 eV. It stays above half of that from −0.03 to +0.72 eV. Within 1.5 eV of the Fermi level it is lowest (0.28) at −0.15 eV."]}, "run_times": {"this_property": ["Our DFT code, r²SCAN single point with density of states (8 atoms, 405 k-points, 2,048-point k-mesh for the density of states): 53 s on 4 vCPUs (AMD EPYC)."]}}